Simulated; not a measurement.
{"formula": "Cr(SeO3)F", "space_group": "P-1", "property": "Bader charges", "method": {"name": "r²SCAN+U (U = 1 eV on Cr), with Bader's analysis of the density", "program": "our DFT code", "known_error": "In our tests on over 100 crystals, our DFT code's and VASP's mean charges of an element differed by 0.01 e in the median, and by about 0.3 e at most, in perchlorates, where our DFT code's match a calculation with all the electrons."}, "notes": ["A Bader charge is not an oxidation state: in a salt it's usually smaller, and in an alloy it also counts how the atoms share the space.", "Our own script averages the atoms' charges, and gives any maximum of the density on a bond between two like atoms of a non-metal or metalloid to those atoms.", "The remaining notes are on the crystal's structure and ground state.", "In our tests on oxides, the gap in r²SCAN with a U missed measured ones by 0.5 eV on average, and was about as often too wide as too narrow.", "r²SCAN+U can choose the wrong magnetic order, or give one to a crystal that really has none."], "structure": {"cell": {"a": 3.886, "b": 6.267, "c": 6.313, "alpha": 101.98, "beta": 89.93, "gamma": 101.75}, "sites": [["Cr", "2i", 0.0721, 0.2163, 0.1795], ["Se", "2i", 0.205, 0.7778, 0.3295], ["O", "2i", 0.0389, 0.1181, 0.8541], ["O", "2i", 0.1214, 0.2691, 0.4952], ["O", "2i", 0.2135, 0.5297, 0.1779], ["F", "2i", 0.4273, 0.7944, 0.8167]], "relaxed_in": "r²SCAN+U (U = 1 eV on Cr)", "starting_structure": "a calculated one from the Open Quantum Materials Database"}, "values": {"mean_charges_e": {"Cr": 2.0, "Se": 2.12, "O": -1.13, "F": -0.74}, "mean_basin_volumes_Å3": {"Cr": 7.7, "Se": 13.4, "O": 13.3, "F": 12.6}}, "ground_state": {"method": "r²SCAN+U", "program": "our DFT code", "energy_above_hull_meV_per_atom": 0, "magnetic_order": "antiferromagnetic"}, "run_times": {"this_property": ["Our DFT code, r²SCAN+U single point with Bader charges (24 atoms, 144 k-points, spin-polarised): 37 s on 16 vCPUs (AMD EPYC)."]}}